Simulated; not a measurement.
{"formula": "Ba2CuOsO6", "space_group": "I4/mmm", "property": "a calculation that gave no result", "of": {"calculation": "magnetocrystalline anisotropy", "settings": {"functional": "r2SCAN", "self-consistent": false}}, "method": {"name": "magnetocrystalline anisotropy, for the crystal as relaxed in r²SCAN+U (U = 3 eV on Cu)", "program": "dft"}, "notes": ["The remaining notes are on the crystal's structure and ground state.", "The magnetic orders were compared without spin–orbit coupling, which is strong on Os, and can change which is lowest.", "r²SCAN+U can choose the wrong magnetic order, or give one to a crystal that really has none."], "caution": "The crystal's structure or ground state is in some doubt; see the notes after the results.", "structure": {"cell": {"a": 5.57, "c": 8.584}, "sites": [["Ba", "4d", 0, 0.5, 0.25], ["Cu", "2a", 0, 0, 0], ["Os", "2b", 0, 0, 0.5], ["O", "4e", 0, 0, 0.2782], ["O", "8h", 0.2543, 0.2543, 0]], "relaxed_in": "r²SCAN+U (U = 3 eV on Cu)", "starting_structure": "a calculated one from the Materials Project"}, "ground_state": {"method": "r²SCAN+U", "program": "dft", "energy_above_hull_meV_per_atom": 10, "magnetic_order": "ferromagnetic", "kind_of_order_is_decided_in_this_method": false}, "notes_on_the_results": {"notes": ["The anisotropy is not settled, since the spins' response to spin–orbit coupling could not be solved.", "The remaining notes are on the crystal's structure and ground state.", "The crystal's relaxation began in space group I4/m with 10 atoms in the primitive cell, and ended within 0.03 Å of the higher symmetry of space group I4/mmm.", "The magnetic order is undecided, since the lowest states are too close to rank with confidence.", "The crystal comes out as a metal with its U, which suits insulators: a U favours moments, and an order of charges or orbitals that would open a gap can be missed."]}, "run_times": {"this_calculation": ["r²SCAN single point with force-theorem magnetic anisotropy, stopped by an error (10 atoms, 7×7×7 k-mesh, spin-polarised): 21 s on 16 vCPUs (AMD EPYC)."]}}